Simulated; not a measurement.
{"conductor": "NbSi2 (C40)", "space_group": "P6_222 (180)", "shape": "a free-standing wire along [2-1-10]", "atoms_in_the_bare_cut's_repeat": "Nb2Si4", "nominal_diameter_nm_at_r²SCAN's_lattice": 0.48, "series": ["The wires of NbSi2 (C40) along [2-1-10]"], "about": "The ballistic conductance counts the channels that are open along the current, with the atoms at rest. It's the most that this perfect periodic structure could pass, with ideal contacts, and isn't a resistivity: a real line conducts far less once it's longer than a mean free path, and roughness can scatter its surface's states most.", "method": "Plane-wave PAW DFT in VASP, in r²SCAN, PBEsol, RPBE and PBEsol+SOC, at 450 eV, with the datasets Si and Nb_pv, about 11 Å of vacuum and no dipole correction. The structure is r²SCAN's, and in PBEsol and RPBE it's scaled evenly to that method's own bulk volume, without being relaxed again. PBEsol+SOC adds spin–orbit coupling to PBEsol's converged potential, without further self-consistency. The self-consistent run, which gives the work function, has a Gaussian smearing of 0.06 eV, and k-points that span 60 Å or more. In its fixed potential we took the bands and their slopes at 64 k-points in r²SCAN, on a mesh that is 6 times as fine near the Fermi level. Our own script then continued each level linearly across its cell of that mesh, found the chemical potential at 300 K, and averaged the number of open channels over the electrons' energies. The bulk's values are calculated likewise, along the same direction. The nominal diameter and cross-section are those of a cylinder that holds the conductor's atoms at the bulk's mean volume for an atom. The excess energy is at 0 K, over as much of the bulk crystal as its atoms make. 1 fΩ m² is 10⁻¹⁵ Ω m², and one quantum is 77.5 µS.", "structure_found_by": "Of the round cuts of about this diameter through the crystal, we took the one that breaks the fewest bonds for its girth and keeps near the formula, by a count of bonds and not by DFT. It keeps r²SCAN's bulk lattice along its axis, in the shortest repeat. PBEsol relaxed all its atoms, both as cut and from a shaken start with no symmetry. The shaken one ended 1.408 eV lower, and r²SCAN then relaxed that. Longer repeats and other packings weren't searched, so it needn't be the lowest form, and a real wire might reconstruct or break up. r²SCAN's relaxation has 0.1 eV of smearing, and k-points that span 80 Å or more. With those it also tried a start with parallel moments and one with mixed signs. No moment of 0.1 μB stayed that lowers the cell by 3 meV, so the final runs start with no spin. r²SCAN was also searched again with its final run's settings, from parallel and mixed moments, and the lowest settled state is taken if it's over 3 meV lower, in that method alone and with no further relaxation.", "tests": "Our sums gave free electrons' exact conductance within 1% in one, two and three dimensions, but they can miscount at a node or a small gap, usually upwards, unless the mesh there is very fine. Several metals' bulk conductances are within about 1% of those that a second code, our DFT code, gave by another method, and CoSi's and CuAl2's within 3%. A finer mesh moved most tested bulks' by at most about 1%. In six wires, of Cu, Ru, Mo, NiAl, CoSi and NbAs, a cutoff of 600 eV, 5 Å more vacuum or denser k-points in the self-consistent run moved r²SCAN's conductance by at most 1.3%, its excess energy by 0.2% and its work function by 0.09 eV (2%). Two other settings matter more. ", "lab_check": "The conductance hasn't been checked against measurements. The work functions missed our check, on 24 clean faces of ten elements, in films of 1.5 nm or more, against Derry, Kern and Worth's recommended values (as arXiv:1902.07811 quotes them). On average r²SCAN's were 0.28 eV (5.9%) off, PBEsol's 0.20 eV (4.2%) and RPBE's 0.41 eV (8.7%), mostly too low, where our mark was 5%. Their changes between faces were 38 to 43% off, against a mark of 35%, though about 89% had the right sign.", "doubts": ["Some of these results are doubtful; see the notes after them."], "results": {"r²SCAN": {"ballistic_conductance_along": {"[2-1-10]": {"in_quanta_of_2e2_over_h": 0.0384, "per_area_of_the_cross_section_per_fOhm_m2": 0.0163, "the_bulk's_per_fOhm_m2": 0.358, "over_the_bulk's": 0.0455, "quanta_with_the_chemical_potential_shifted_by_eV": {"-0.2": 0.982, "-0.1": 0.548, "+0.1": 0.451, "+0.2": 2.7}, "conductivity_over_the_bulk's_if_all_states_had_one_lifetime": 0.0332}}, "gap_eV": 0.21, "density_of_states_at_the_chemical_potential_per_eV_and_atom_of_the_conductor": 0.0229, "the_bulk's_density_of_states": 0.327, "work_function_eV": 4.32, "excess_energy_eV_per_atom": 1.41, "excess_energy_per_nominal_surface_J_m2": 1.86}, "PBEsol": {"lengths_scaled_by": 0.9958, "ballistic_conductance_along": {"[2-1-10]": {"in_quanta_of_2e2_over_h": 0.214, "per_area_of_the_cross_section_per_fOhm_m2": 0.0915, "the_bulk's_per_fOhm_m2": 0.36, "over_the_bulk's": 0.254, "quanta_with_the_chemical_potential_shifted_by_eV": {"-0.2": 0.996, "-0.1": 0.865, "+0.1": 1.78, "+0.2": 2.97}, "conductivity_over_the_bulk's_if_all_states_had_one_lifetime": 0.18}}, "gap_eV": 0.13, "density_of_states_at_the_chemical_potential_per_eV_and_atom_of_the_conductor": 0.131, "the_bulk's_density_of_states": 0.353, "work_function_eV": 4.34, "excess_energy_eV_per_atom": 1.585, "excess_energy_per_nominal_surface_J_m2": 2.11}, "RPBE": {"lengths_scaled_by": 1.0076, "ballistic_conductance_along": {"[2-1-10]": {"in_quanta_of_2e2_over_h": 0.169, "per_area_of_the_cross_section_per_fOhm_m2": 0.0705, "the_bulk's_per_fOhm_m2": 0.354, "over_the_bulk's": 0.199, "quanta_with_the_chemical_potential_shifted_by_eV": {"-0.2": 0.995, "-0.1": 0.843, "+0.1": 1.29, "+0.2": 3.14}, "conductivity_over_the_bulk's_if_all_states_had_one_lifetime": 0.148}}, "gap_eV": 0.13, "density_of_states_at_the_chemical_potential_per_eV_and_atom_of_the_conductor": 0.103, "the_bulk's_density_of_states": 0.365, "work_function_eV": 4.21, "excess_energy_eV_per_atom": 1.248, "excess_energy_per_nominal_surface_J_m2": 1.62}, "PBEsol+SOC": {"lengths_scaled_by": 0.9958, "ballistic_conductance_along": {"[2-1-10]": {"in_quanta_of_2e2_over_h": 0.212, "per_area_of_the_cross_section_per_fOhm_m2": 0.0906, "the_bulk's_per_fOhm_m2": 0.36, "over_the_bulk's": 0.251, "quanta_with_the_chemical_potential_shifted_by_eV": {"-0.2": 0.996, "-0.1": 0.863, "+0.1": 1.78, "+0.2": 2.96}, "conductivity_over_the_bulk's_if_all_states_had_one_lifetime": 0.178}}, "gap_eV": 0.13, "density_of_states_at_the_chemical_potential_per_eV_and_atom_of_the_conductor": 0.13, "the_bulk's_density_of_states": 0.354}}, "agreement_on_the_conductance_per_area": {"[2-1-10]": {"range_across_methods_as_percent_of_their_mean": 112, "it_is": "below the bulk's in every method"}}, "inside_the_wire": {"about": "In r²SCAN.", "a_bond_joins_atoms_of_the_ideal_cut_within_A": 3.14, "percent_of_the_bulk's_bonds_lost": 53, "mean_change_in_a_bond's_length_percent": -2.5, "widest_distance_across_between_nuclei_A": 3.2, "percent_of_atoms_that_lost_a_bond": 100}, "structure_in_r²SCAN": {"repeat_A": [[4.8062, 0.0, 0.0]], "currents'_directions": {"[2-1-10]": [1.0, 0.0, 0.0]}, "atoms_A": [["Nb", 1.88, 3.649, 5.174], ["Nb", 2.936, 3.664, 7.398], ["Si", 4.157, 2.415, 5.29], ["Si", 0.66, 2.429, 7.299], ["Si", 4.162, 4.875, 5.267], ["Si", 0.654, 4.888, 7.288]]}, "notes_on_the_results": {"doubts": ["An atom moved by 0.7 Å from the ideal cut, so this has partly rebuilt itself, and may no longer have the named faces or the crystal's packing.", "In r²SCAN, PBEsol, RPBE and PBEsol+SOC it has a gap, so only thermal carriers conduct, and their number is very unsure, as these functionals usually underestimate gaps. The work function is then counted from within that gap."]}, "run_times": ["r²SCAN relaxation of a bulk crystal, in VASP, 2 runs (9 atoms): 94 to 308 s each on 16 vCPUs (AMD EPYC).", "r²SCAN bands of a bulk crystal, in VASP (9 atoms): 323 s on 32 vCPUs (AMD EPYC).", "PBEsol relaxation of a bulk crystal, in VASP, 2 runs (9 atoms): 70 to 167 s each on 16 vCPUs (AMD EPYC).", "PBEsol bands of a bulk crystal, in VASP (9 atoms): 148 s on 32 vCPUs (AMD EPYC).", "RPBE relaxation of a bulk crystal, in VASP, 2 runs (9 atoms): 39 to 211 s each on 16 vCPUs (AMD EPYC).", "RPBE bands of a bulk crystal, in VASP (9 atoms): 191 s on 32 vCPUs (Intel Xeon).", "PBEsol bands with spin–orbit coupling of a bulk crystal, in VASP (9 atoms): 907 s on 32 vCPUs (AMD EPYC).", "PBEsol relaxation of a wire, in VASP, 2 runs (6 atoms): 84 to 86 s each on 16 vCPUs (AMD EPYC).", "r²SCAN relaxation of a wire, in VASP (6 atoms): 209 s on 16 vCPUs (AMD EPYC).", "r²SCAN single point of a wire, in VASP, 4 runs (6 atoms): 112 to 363 s each on 16 vCPUs (AMD EPYC, Intel Xeon).", "r²SCAN bands of a wire, in VASP (6 atoms): 331 s on 16 vCPUs (Intel Xeon).", "r²SCAN single point of a bulk crystal, in VASP (9 atoms): 453 s on 16 vCPUs (AMD EPYC).", "PBEsol bands of a wire, in VASP (6 atoms): 163 s on 16 vCPUs (AMD EPYC).", "PBEsol single point of a bulk crystal, in VASP (9 atoms): 187 s on 16 vCPUs (AMD EPYC).", "RPBE bands of a wire, in VASP (6 atoms): 125 s on 16 vCPUs (AMD EPYC).", "RPBE single point of a bulk crystal, in VASP (9 atoms): 201 s on 16 vCPUs (AMD EPYC).", "PBEsol bands with spin–orbit coupling of a wire, in VASP (6 atoms): 736 s on 16 vCPUs (AMD EPYC)."]}